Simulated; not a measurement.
{"formula": "NaInPaCl6", "space_group": "P-31c", "property": "lattice thermal conductivity", "of": {"temperature_K": 300}, "method": {"name": "harmonic phonons by finite displacements in r²SCAN+rVV10", "program": "Our DFT code for the forces and phonopy 4.13 for the interpolation, with our own scripts for the force constants and sums", "known_error": "In our tests of r²SCAN, 11 of 136 crystals with a measured structure had an imaginary mode, and in 7 crystals whose lowest mode was at 20i to 73i cm⁻¹, VASP's lay within 9 cm⁻¹ of it."}, "notes": ["The vibrations are calculated without spin–orbit coupling, which can shift them with such heavy atoms.", "The remaining notes are on the crystal's structure and ground state.", "Few compounds of Pa have been made, so a missing competing phase is likelier than usual.", "A partly filled 5f shell has several states in r²SCAN, and a calculation can end in one that is up to 0.1 eV per atom above the lowest, with another gap and another ranking of the magnetic orders.", "r²SCAN puts the filled 5f levels of protactinium too high and the empty ones too low, so the real gap may be much wider than r²SCAN's, as it was by 1.5 to 2 eV in our tests of three dioxides.", "With spin–orbit coupling a gap in r²SCAN+rVV10 is usually too narrow, so it needn't be nearer the real one than the gap without.", "r²SCAN+rVV10 can choose the wrong magnetic order, or give one to a crystal that really has none."], "caution": "Some of these results are doubtful; see the notes after them.", "values": {"conductivity_W_per_m_K": null}, "structure": {"cell": {"a": 7.095, "c": 12.917}, "sites": [["Na", "2c", "1/3", "2/3", 0.25], ["In", "2b", 0, 0, 0], ["Pa", "2d", "2/3", "1/3", 0.25], ["Cl", "12i", 0.0132, 0.3746, 0.6325]], "relaxed_in": "r²SCAN+rVV10", "starting_structure": "a calculated one from the Alexandria database"}, "ground_state": {"method": "r²SCAN+rVV10", "program": "our DFT code", "energy_above_hull_meV_per_atom": 18, "magnetic_order": "ferromagnetic", "kind_of_order_is_decided_in_this_method": false}, "notes_on_the_results": {"notes": ["No conductivity was calculated, since the Boltzmann equation needs every phonon to be real.", "There are imaginary modes at 2 of the 4 wavevectors that were calculated. The lowest calculated mode is 15i cm⁻¹ at M. It has 42% of its kinetic energy on Cl, 30% on In and 21% on Pa, and moves the atoms mostly perpendicular to c. So the crystal would probably distort at 0 K, unless zero-point motion prevents it. Heat can make such a structure stable, which harmonic phonons can't show.", "The remaining notes are on the crystal's structure and ground state.", "The ground state's moments on protactinium are the spins alone, without the orbital moments that spin–orbit coupling brings. The real moments on protactinium, and their order, may be quite different, or they may vanish.", "The magnetic order is undecided, since the lowest states are too close to rank with confidence. The spins lie 7.1 Å or more apart and hardly couple, so they would be paramagnetic at all but the lowest temperatures."]}, "run_times": {"this_property": ["Our DFT code, r²SCAN+rVV10 single point, 48 runs (spin-polarised): from 63 s (18 atoms, 96 k-points) to 18 min (36 atoms, 48 k-points) on 16 vCPUs, summing to 8.1 h.", "Our DFT code, PBEsol+U single point, 4 runs (18 atoms, spin-polarised): from 15 s (12 k-points, light settings) to 36 s (32 k-points) on 4 vCPUs (Intel Xeon), summing to 97 s.", "Our DFT code, PBEsol+U search for the lowest filling of the orbitals, 2 runs (18 atoms, 2×2×2 k-mesh, spin-polarised, light settings): 13 to 14 s each on 4 vCPUs (Intel Xeon).", "Our DFT code, PBEsol+U relaxation, 2 runs (18 atoms, spin-polarised): 27 s (75 k-points, 2 steps) and 73 s (32 k-points, 8 steps) on 16 vCPUs (Intel Xeon).", "Our DFT code, PBEsol+U single point with band energies, 2 runs (18 atoms, 75 k-points, spin-polarised): 23 s (bands at 9 k-points) and 25 s (bands at 26 k-points) on 16 vCPUs (Intel Xeon).", "Our DFT code, PBEsol+U DFPT permittivity and Born charges with their ground state (18 atoms, 32 k-points, 144-point k-mesh for the field's response in a reduced basis, spin-polarised): 5.1 min on 16 vCPUs (Intel Xeon).", "phonopy, phonon spectrum and thermal properties from given force constants (18 atoms): 4 s on 4 vCPUs (AMD EPYC).", "phonopy, phonon density of states from given force constants (18 atoms): 3 s on 4 vCPUs (AMD EPYC).", "Together these used 132 vCPU-hours."]}}